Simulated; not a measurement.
{"formula": "In2S3", "space_group": "I4_1/amd", "property": "surface energy and band edges", "of": {"face": "(0 0 1)", "termination": "2 S, with 2 In at 0.16 Å, 2 S at 0.30 Å and In at 1.36 Å beneath it as cut"}, "method": {"name": "r²SCAN on a slab, with HSE06 for the band edges that are marked so", "program": "dft", "known_error": "In our tests on ten faces, ionisation energies were on average 0.4 eV off in HSE06 and 0.8 in r²SCAN, and up to 1.1 and 1.7 too low (MgO), and seven faces' affinities 0.3 and 0.4 eV off on average, and up to 0.9 and 1.2; the surface energy is untested."}, "notes": ["The band edges are the crystal's own, and leave out the face's states in the gap.", "The cut breaks 6.8 In–S (2.66 Å) bonds per nm², for the two new faces together.", "The slab is bare and stoichiometric. A learned potential (PET-OMat) chose its cut and starting positions, from which r²SCAN relaxed it, with its middle held. A reconstruction may have been missed.", "The remaining notes are on the crystal's structure and ground state.", "The gap in r²SCAN is typically 20 to 30% too narrow, by our tests."], "values": {"surface_energy_J_per_m2": 0.26, "ionisation_energy_eV": 6.32, "electron_affinity_eV": 4.92, "ionisation_energy_hse06_eV": 6.69, "electron_affinity_hse06_eV": 4.82, "gap_at_face_eV": 1.22, "filled_surface_states_above_valence_top_eV": 0.18, "tensile_surface_stress_averaged_over_directions_N_per_m": 1.0, "outer_atoms_move_out_from_slab_middle_A": {"S": 0.16}}, "structure": {"origin_choice": 2, "cell": {"a": 7.678, "c": 32.653}, "sites": [["In", "8c", 0, 0, 0], ["In", "8e", 0, 0.25, 0.2045], ["In", "16h", 0, 0.018, 0.6679], ["S", "16h", 0, 0.0066, 0.7493], ["S", "16h", 0, 0.0118, 0.0778], ["S", "16h", 0, 0.0217, 0.4129]], "relaxed_in": "r²SCAN", "starting_structure": "a measured one from the Crystallography Open Database", "slab": {"atoms": 80, "thickness_A": 32.7, "surface_cell": {"a": 7.68, "b": 7.68, "gamma": 90.0}}}, "ground_state": {"method": "r²SCAN", "program": "dft", "energy_above_hull_meV_per_atom": 0, "magnetic_order": "none"}, "run_times": {"this_property": ["The learned potential PET-OMat, first guess at the structure, which DFT may not use (40 atoms): 12 s on 4 vCPUs (AMD EPYC).", "The learned potential PET-OMat, screening and relaxations of candidate slabs, 4 runs: from 1.8 min (at most 128 atoms, 1 face) to 7.4 min (at most 128 atoms, 12 faces) on 16 vCPUs (AMD EPYC), summing to 17 min.", "r²SCAN relaxation in a fixed cell, 8 runs (cell with vacuum): from 11 s (40 atoms, 9 k-points, 4 steps) to 1.8 min (120 atoms, 2 k-points, 7 steps) on 16 vCPUs, summing to 6.7 min.", "r²SCAN single point, 5 runs (40 atoms): from 14 s (4 k-points, cell with vacuum) to 27 s (20 k-points) on 4 vCPUs (AMD EPYC), summing to 1.7 min.", "r²SCAN single point, 13 runs: from 16 s (80 atoms, 9 k-points, cell with vacuum) to 4.0 min (120 atoms, 20 k-points, cell with vacuum) on 16 vCPUs, summing to 15 min.", "r²SCAN single point with band energies, 5 runs: from 12 s (40 atoms, 25 k-points, bands at 1 k-point) to 5.1 min (120 atoms, 4 k-points, bands at 12 k-points, cell with vacuum) on 16 vCPUs (AMD EPYC), summing to 13 min.", "r²SCAN single point with band energies (40 atoms, 9 k-points, bands at 1 k-point): 11 s on 4 vCPUs (AMD EPYC).", "HSE06 single point with band energies (40 atoms, 9 k-points, bands at 1 k-point): 25 s on 32 vCPUs (AMD EPYC).", "HSE06 single point (40 atoms, 4 k-points, cell with vacuum): 4.9 min on 16 vCPUs (AMD EPYC).", "HSE06 single point, 3 runs (80 atoms, 2 k-points, cell with vacuum): 15 to 61 min each on 32 vCPUs, summing to 1.9 h.", "Together these used 75 vCPU-hours.", "These runs were for 5 cuts of its faces together."]}}